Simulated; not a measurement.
{"formula": "RaCd2P2", "space_group": "P-3m1", "property": "refractive index and optical absorption", "method": {"name": "r²SCAN+rVV10 by independent particles, moved to HSE06's gap, without excitons, local fields, phonons or spin–orbit coupling", "program": "dft", "known_error": "In our tests on 54 crystals with direct gaps over 1.2 eV, it missed the refractive index measured below the gap by 3% on average, while Abbe numbers were about a quarter too high, and absorption near the edge was often only half the measured."}, "notes": ["The onsets share the error of HSE06's gap. In our tests on 150 semiconductors to which it gave 1 to 4 eV, HSE06 missed the measured gap by 0.3 eV on average, and was up to about 1 eV too narrow in ionic ones.", "The remaining notes are on the crystal's structure and ground state.", "Nearly all the compounds of Ra from which the hull is built are copies of like elements' compounds, so a missing competing phase is likelier than usual."], "caution": "Some of these results are doubtful; see the notes after them.", "values": {"refractive_index_at_long_wavelengths": 3.17, "electronic_permittivity": 10.0, "refractive_index_at_589_nm": 3.81, "refractive_index_at_589_nm_by_polarisation": {"across c": 3.84, "along c": 3.74}, "birefringence_at_long_wavelengths": 0.068, "birefringence_at_589_nm": 0.095, "abbe_number": null, "onset_of_direct_absorption_at_1_per_μm_eV": 1.34, "onset_above_band_gap_eV": 0.1, "onset_of_direct_absorption_at_10_per_μm_eV": 2.26, "direct_absorption_at_589_nm_per_μm": 7.9, "efficiency_of_an_ideal_solar_cell_0.5_μm_thick_by_direct_absorption_percent": 30.2}, "structure": {"cell": {"a": 4.429, "c": 7.765}, "sites": [["Ra", "1a", 0, 0, 0], ["Cd", "2d", "1/3", "2/3", 0.3726], ["P", "2d", "1/3", "2/3", 0.7261]], "relaxed_in": "r²SCAN+rVV10", "starting_structure": "a guess, made by putting other elements into another crystal's structure, with its cell estimated from like compounds, by learned potentials and a fit to DFT's volumes"}, "ground_state": {"method": "r²SCAN+rVV10", "program": "dft", "energy_above_hull_meV_per_atom": 0, "magnetic_order": "none"}, "notes_on_the_results": {"notes": ["Every transition is moved up by 0.28 eV, which makes the least direct gap 1.24 eV, as in HSE06. That is also its band gap.", "The transition across r²SCAN+rVV10's least direct gap, at Γ, is allowed: its Kane energy 2|p|²/m is 5.90 eV, as a mean over polarisations (8.8 across c and 0.00 along c). That is summed over the 2 transitions within about 0.03 eV of the lowest. Another strong transition lies only 0.13 eV higher, and isn't counted.", "Some polarisation reaches 1 per μm at 1.29 eV, and at 1.41 eV all of them do, a spread of 0.12 eV. By axis, it is first reached at 1.29 eV across c and 1.41 eV along c.", "Up to 8 eV, the mean ε₂, smoothed by 0.1 eV, has peaks of 12 at 2.8 eV, 13 at 3.6 eV and 12 at 5.2 eV.", "Light of 589 nm lies above the direct gap, so the index there is the real part of a complex one, which we haven't tested and which can change fast with the wavelength. The mean index rises by 0.5663 from 656 to 486 nm, for an Abbe number of 5.0, which doesn't count, since the crystal absorbs at or near those wavelengths.", "Sunlight (AM1.5G) offers 38.1 mA/cm² above the band gap of 1.24 eV, of which a film 500 nm thick on a mirror, with no reflection at its front, absorbs 34.8. With only the radiative loss of a perfect absorber with that gap, a film's efficiency would be 30.2%.", "The remaining notes are on the crystal's structure and ground state.", "At its size, the gap in r²SCAN+rVV10 is typically 20 to 40% too narrow, by our tests, and can be under half the real one."]}, "run_times": {"this_property": ["HSE06 single point with band energies (5 atoms, 144 k-points, bands at 1 k-point): 17 s on 16 vCPUs (Intel Xeon).", "r²SCAN+rVV10 single point with independent-particle optics, 2 runs (5 atoms, 288 k-points): 23 s (1 k-point for the optics, 14 empty bands) and 2.8 min (30 empty bands, k·p interpolation between the k-points) on 4 vCPUs (Intel Xeon).", "Together these used 17 vCPU-minutes."]}}